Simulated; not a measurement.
{"formula": "Sr3AsCl3", "space_group": "Pm-3m", "property": "effective masses", "method": {"name": "r²SCAN+rVV10 without spin–orbit coupling or phonons, as the bare bands' conductivity masses, averaged over each edge's carriers at 300 K", "program": "The DFT code and BoltzTraP2 26.3.1", "known_error": "In our tests against HSE06 with spin–orbit coupling, r²SCAN's mean masses were 8% off for the electrons of 12 semiconductors and 13% off for the holes of nine, which were mostly too light."}, "notes": ["The distance to the next band is the least at one k-point, among the states within 0.1 eV of the edge.", "Spin–orbit coupling splits a degenerate valence top, and in our tests on nine cubic crystals made the holes' density-of-states mass 1.8 times lighter.", "The remaining notes are on the crystal's structure and ground state.", "The gap in r²SCAN+rVV10 is typically 20 to 30% too narrow, by our tests."], "values": {"electron_mass_mₑ": 0.51, "electron_density_of_states_mass_mₑ": 1.2, "effective_density_of_conduction_states_at_300_K_per_cm3": 3.4e+19, "conduction_bottom_at": "Γ", "distance_to_the_next_conduction_band_eV": 0.0, "hole_mass_mₑ": 0.53, "hole_density_of_states_mass_mₑ": 1.2, "effective_density_of_valence_states_at_300_K_per_cm3": 3.1e+19, "valence_top_at": "Γ", "distance_to_the_next_valence_band_eV": 0.0}, "structure": {"cell": {"a": 6.053}, "sites": [["Sr", "3c", 0, 0.5, 0.5], ["As", "1b", 0.5, 0.5, 0.5], ["Cl", "3d", 0.5, 0, 0]], "relaxed_in": "r²SCAN+rVV10", "starting_structure": "a calculated one, made by putting other elements into a structure from the Materials Project or the Crystallography Open Database and relaxing it with the learned potential PET-OMat"}, "ground_state": {"method": "r²SCAN+rVV10", "program": "dft", "energy_above_hull_meV_per_atom": 17, "magnetic_order": "none"}, "notes_on_the_results": {"notes": ["Three bands meet at the conduction bottom, to within 5 meV.", "Three bands meet at the valence top, to within 5 meV."]}, "run_times": {"this_property": ["r²SCAN+rVV10 single point with band energies, 4 runs (7 atoms, 54 k-points): from 11 s (bands at 19 k-points) to 15 s (bands at 83 k-points) on 4 vCPUs (Intel Xeon), summing to 51 s.", "r²SCAN+rVV10 single point with band energies, 2 runs (7 atoms, 54 k-points, bands at 320 k-points): 6 to 10 s each on 16 vCPUs (Intel Xeon).", "BoltzTraP2, band interpolation and Boltzmann transport (7 atoms, 6 bands, 229 irreducible k-points): 7 s on 4 vCPUs (AMD EPYC).", "Together these used 8.1 vCPU-minutes."]}}